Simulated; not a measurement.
{"property": "hyperfine couplings of a paramagnetic defect, as ESR and ENDOR would see them", "host": "wurtzite AlN", "formula": "AlN", "defect": "Ge on a site of Al next to Mg on a site of Al", "symbol": "Ge_Al–Mg_Al", "charge": 1, "spin_S": "1/2", "method": "Every coupling is calculated by DFT, and not measured, in the plane-wave PAW program VASP 6.6.1 (a patched build), with the tensors as in Szász, Hornos, Marsman and Gali (Phys. Rev. B 88, 075202). Each is under its method's name: the screened hybrid HSE06; DD-PBE0, an unscreened hybrid with a share of 1/ε∞ = 0.236 of exact exchange (with ε∞ from r²SCAN in our DFT code); the meta-GGA r²SCAN; or the GGA PBEsol. With less exact exchange a trapped carrier tends to spread further. The cell has 160 sites, on r²SCAN's lattice from our DFT code, with the Γ point alone, a cutoff of 405 eV and the PAW files Al_GW, Ge_d_GW, Mg_pv and N. The starting structure and the spin came from an earlier search over sites, shapes and spins, in r²SCAN and HSE06 in our DFT code. HSE06 relaxed it at that spin, aiming at forces under 0.05 eV/Å. Each method was then made self-consistent at that one structure and spin, from HSE06's orbitals. To show the one k-point's error, which is probably smaller in the hybrids, PBEsol was also run on a 2×2×2 Monkhorst–Pack mesh. The contact term includes VASP's perturbative term for the core's polarisation at N, which VASP finds with a GGA's potential in every method. It leaves out the frozen core's polarisation at Al, Ge and Mg. The calculation is scalar-relativistic, with no spin–orbit coupling, and so has no g shift and no orbital term. It has no vibrations either. Nuclear spins, moments and abundances are from EasySpin's table, after Stone (IAEA INDC(NDS)-0658 and 0650).", "lab_check": "For nuclei other than transition-metal guests' own, the method passed its check against 73 measured couplings of 45 centres: HSE06's median error in a coupling's size was 7%, with 65 within 30%. DD-PBE0's was 7%, r²SCAN's 10% and PBEsol's 19%. HSE06's median error in 16 measured quadrupole couplings' sizes was 8%, and 58 of 71 centres had the point group of their source's model. Signs weren't checked, and many of the measured values were read from abstracts or from others' tables. Another 8 measured centres have no finished calculation.", "known_error": "In tests in HSE06 on a few centres, the largest coupling of the atom with the most spin changed by up to 7% in a cell twice as large (5 centres, in SiC, AlN, Si₃N₄ and HfO₂), by up to 3% with a higher cutoff and finer grids (9 centres), and by under 1% when relaxed further (10). In the first two of those tests, weaker couplings changed by up to 11% and 6%. All of those were at the Γ point. For five more centres in smaller cells of InGaZnO₄, In₂O₃ and ZnO, three of them at a mean-value point, the higher cutoff and finer grids changed none by over 4%. In narrower gaps the spin reaches further, and the errors are larger: for Se⁺ in Si, in PBEsol, 512 sites on a mesh changed the nearest Si's coupling by about 20%, and a weaker one by over a factor of two. Each PAW file was tested on a few small radicals or free ions, against all-electron X2C in PySCF in the same functional, with the coupling's operator by our own code. Each isotope below has VASP's error in a for the worst test with s-like spin, and for the worst with pure p or d spin, whose a comes from polarisation alone, where there was such a test. Those errors are percentages of the all-electron HSE06 value, and a positive one lies on the side away from zero. With p or d spin, much of r²SCAN's and PBEsol's difference from HSE06 in a is this error in the core's treatment, so b and the atoms' spins compare the functionals more fairly. The field gradients weren't tested in that way. Quadrupole couplings of B, Zn, Ga, Ge and In may be somewhat off. Searching 61 defects again, with three times the random moves, found a lower state at 7 of their 183 stable charges (4%).", "definitions": "Couplings are for H = S·A·I, with the state's whole spin S, and include the sign of the isotope's magnetic moment. The isotropic part a is the contact term. The axial part b is half of the dipolar principal value of largest size, so an axial tensor has a + 2b along its axis and a − b across it. At g = 2, 28.0 MHz splits a line by 1 mT. Vzz is the electric field gradient's principal value of largest size, and η is |Vxx − Vyy|/|Vzz|. In the methods other than HSE06, b and Vzz are from the principal values whose axes lie nearest to HSE06's. An atom's spin is the net spin, in electrons, of all the space that is nearer to it than to any other atom, so a vacancy's is shared among its neighbours. The parts by angular momentum are those within its PAW sphere, which misses much of a diffuse orbital and can take in some of a neighbour's. Places are in Å from the defect's middle. They and the axes are in the Cartesian frame of the primitive cell below. A small v is a vacancy.", "notes": ["The quadrupole coupling of Al may be somewhat too small, through its PAW file."], "structure_in_HSE06": {"in_words": "One Mg lies on a 4-fold site of Al, with 4 N at 1.99 to 2.20 Å. One Ge lies on a 4-fold site of Al, with 4 N at 1.85 to 1.88 Å. Those two atoms are 3.02 Å apart.", "atoms_as_element_x_y_z_spin": ["Mg 0.79 -0.46 1.20 0.03", "Ge -0.79 0.46 -1.20 0.00", "N -0.89 0.51 0.65 0.01", "N -2.31 -0.44 -1.81 0.00", "N -0.77 2.23 -1.81 0.00", "N 0.76 -0.44 -1.76 0.00", "N 2.44 0.51 0.68 0.04", "N 0.78 -2.38 0.68 0.04", "N 0.78 -0.45 3.40 0.65"]}, "spin_on_all_atoms_by_element": {"HSE06": {"Al": -0.01, "Ge": 0.0, "Mg": 0.03, "N": 0.98}, "DD-PBE0": {"Al": -0.01, "Ge": 0.0, "Mg": 0.03, "N": 0.98}, "r²SCAN": {"Al": -0.01, "Ge": 0.0, "Mg": 0.02, "N": 0.98}, "PBEsol": {"Al": 0.01, "Ge": 0.0, "Mg": 0.02, "N": 0.96}, "PBEsol on the mesh": {"Al": 0.02, "Ge": 0.0, "Mg": 0.02, "N": 0.96}}, "isotopes": {"²⁵Mg": {"I": "5/2", "γ/2π_MHz/T": -2.608, "Q_barn": 0.199, "natural_abundance_percent": 10.0, "tests_on_radicals": {"with s-like spin": {"all_electron_a_in_HSE06_MHz": -177, "VASP's_error_percent": {"HSE06": 0, "r²SCAN": -6, "PBEsol": 0}}, "VASP's_error_in_b_in_HSE06_percent": 1}}, "⁷³Ge": {"I": "9/2", "γ/2π_MHz/T": -1.49, "Q_barn": -0.19, "natural_abundance_percent": 7.73, "tests_on_radicals": {"with s-like spin": {"all_electron_a_in_HSE06_MHz": -209, "VASP's_error_percent": {"HSE06": -3, "r²SCAN": -4, "PBEsol": 0}}, "with pure p spin": {"all_electron_a_in_HSE06_MHz": -60.2, "VASP's_error_percent": {"HSE06": -12, "r²SCAN": -18, "PBEsol": 1}}, "VASP's_error_in_b_in_HSE06_percent": -1}}, "¹⁴N": {"I": "1", "γ/2π_MHz/T": 3.078, "Q_barn": 0.02044, "natural_abundance_percent": 99.632, "tests_on_radicals": {"with s-like spin": {"all_electron_a_in_HSE06_MHz": 127, "VASP's_error_percent": {"HSE06": 2, "r²SCAN": 13, "PBEsol": 5}}, "with pure p spin": {"all_electron_a_in_HSE06_MHz": 26.2, "VASP's_error_percent": {"HSE06": 6, "r²SCAN": 67, "PBEsol": 22}}, "VASP's_error_in_b_in_HSE06_percent": 3}}, "²⁷Al": {"I": "5/2", "γ/2π_MHz/T": 11.103, "Q_barn": 0.1466, "natural_abundance_percent": 100.0, "tests_on_radicals": {"with s-like spin": {"all_electron_a_in_HSE06_MHz": 640, "VASP's_error_percent": {"HSE06": -1, "r²SCAN": -5, "PBEsol": 0}}, "with pure p spin": {"all_electron_a_in_HSE06_MHz": -118, "VASP's_error_percent": {"HSE06": 4, "r²SCAN": 11, "PBEsol": -4}}, "VASP's_error_in_b_in_HSE06_percent": 0}}}, "about_the_shells": "No symmetry was imposed on the runs. The approximate point group has those of the crystal's operations that keep the nearby atoms within 0.07 Å (0.2 Å in a flexible network, if its bonds match), and the main spins and their couplings within 15%, in HSE06 or on a mesh if one was run. Spins and tensors are averaged over it, since the supercell and its k-point often have less symmetry than the defect. Where they split like nuclei by more than that, the group found is too low. A shell is the nuclei of one element that lie about as far from the defect's middle and whose principal values match within about 5% of the largest, by symmetry or by chance. Its values are their mean, and its place, neighbours and axis are those of one of them. Only the defect's own atoms, those with the most spin and the most strongly coupled are given, and none that lies nearly as close to the defect's image in the next cell. The values are for one frozen structure, whose spin can be gathered on fewer atoms than ESR finds. A real centre that hops or tunnels between like distortions shows their average, and one on another of the host's sites may differ.", "approximate_point_group": "Cs", "shells": [{"nucleus": "²⁵Mg", "count": 1, "role": "the defect's own", "place_Å": "0.79 -0.46 1.20", "from_the_nearest_atom_with_the_most_spin_Å": 2.2, "neighbours": "4 N at 1.99 to 2.20 Å", "spin_on_each_atom": {"HSE06": 0.028, "DD-PBE0": 0.028, "r²SCAN": 0.023, "PBEsol": 0.02, "PBEsol on the mesh": 0.023}, "spin_in_its_sphere_in_HSE06": {"s": -0.003, "p": 0.008, "d": 0.005}, "isotropic_a_MHz": {"HSE06": 7.97, "DD-PBE0": 7.97, "r²SCAN": 6.34, "PBEsol": 3.62, "PBEsol on the mesh": 4.08}, "axial_b_MHz": {"HSE06": -2.12, "DD-PBE0": -2.11, "r²SCAN": -1.79, "PBEsol": -1.33, "PBEsol on the mesh": -1.49}, "principal_values_in_HSE06_MHz": [10.1, 10.1, 3.72], "axis_of_b_in_HSE06": "-0.11 0.06 0.99", "quadrupole_coupling_eQVzz/h_MHz": {"HSE06": 20.7, "DD-PBE0": 20.6, "r²SCAN": 18.5, "PBEsol": 15.2, "PBEsol on the mesh": 16.0}, "η_in_HSE06": 0.24}, {"nucleus": "⁷³Ge", "count": 1, "role": "the defect's own", "place_Å": "-0.79 0.46 -1.20", "from_the_nearest_atom_with_the_most_spin_Å": 4.95, "neighbours": "4 N at 1.85 to 1.88 Å", "spin_on_each_atom": {"HSE06": 0.001, "DD-PBE0": 0.001, "r²SCAN": 0.001, "PBEsol": 0.001, "PBEsol on the mesh": 0.001}, "spin_in_its_sphere_in_HSE06": {"p": 0.001}, "isotropic_a_MHz": {"HSE06": 0.38, "DD-PBE0": 0.38, "r²SCAN": 0.51, "PBEsol": 0.43, "PBEsol on the mesh": 0.16}, "axial_b_MHz": {"HSE06": -0.12, "DD-PBE0": -0.12, "r²SCAN": -0.12, "PBEsol": -0.11, "PBEsol on the mesh": -0.11}, "principal_values_in_HSE06_MHz": [0.51, 0.49, 0.15], "axis_of_b_in_HSE06": "0.00 0.00 1.00", "quadrupole_coupling_eQVzz/h_MHz": {"HSE06": 5.67, "DD-PBE0": 5.67, "r²SCAN": 5.85, "PBEsol": 6.68, "PBEsol on the mesh": 6.69}, "η_in_HSE06": 0.36}, {"nucleus": "¹⁴N", "count": 1, "role": "the one with the most spin in HSE06", "place_Å": "0.78 -0.45 3.40", "neighbours": "3 Al at 1.91 Å and 1 Mg at 2.20 Å", "spin_on_each_atom": {"HSE06": 0.651, "DD-PBE0": 0.648, "r²SCAN": 0.528, "PBEsol": 0.381, "PBEsol on the mesh": 0.419}, "spin_in_its_sphere_in_HSE06": {"s": 0.014, "p": 0.429}, "isotropic_a_MHz": {"HSE06": 16.7, "DD-PBE0": 16.0, "r²SCAN": 29.6, "PBEsol": 8.42, "PBEsol on the mesh": 9.68}, "core's_part_of_a_in_HSE06_MHz": -30.6, "axial_b_MHz": {"HSE06": 30.9, "DD-PBE0": 30.7, "r²SCAN": 25.6, "PBEsol": 17.7, "PBEsol on the mesh": 19.5}, "principal_values_in_HSE06_MHz": [78.5, -14.1, -14.1], "axis_of_b_in_HSE06": "-0.01 0.01 1.00", "quadrupole_coupling_eQVzz/h_MHz": {"HSE06": 5.18, "DD-PBE0": 5.16, "r²SCAN": 4.1, "PBEsol": 2.78, "PBEsol on the mesh": 3.11}, "η_in_HSE06": 0.0}, {"nucleus": "²⁷Al", "count": 1, "place_Å": "-0.83 0.48 3.80", "from_the_nearest_atom_with_the_most_spin_Å": 1.91, "neighbours": "4 N at 1.87 to 1.91 Å", "spin_on_each_atom": {"HSE06": -0.003, "DD-PBE0": -0.003, "r²SCAN": -0.003, "PBEsol": 0.001, "PBEsol on the mesh": 0.001}, "spin_in_its_sphere_in_HSE06": {"s": -0.003, "p": -0.005, "d": 0.004}, "isotropic_a_MHz": {"HSE06": -26.9, "DD-PBE0": -26.7, "r²SCAN": -22.8, "PBEsol": -15.3, "PBEsol on the mesh": -16.5}, "axial_b_MHz": {"HSE06": 1.16, "DD-PBE0": 1.16, "r²SCAN": 0.82, "PBEsol": 0.63, "PBEsol on the mesh": 0.74}, "principal_values_in_HSE06_MHz": [-28.6, -27.5, -24.6], "axis_of_b_in_HSE06": "0.83 -0.48 -0.30", "quadrupole_coupling_eQVzz/h_MHz": {"HSE06": 5.66, "DD-PBE0": 5.65, "r²SCAN": 4.83, "PBEsol": 4.25, "PBEsol on the mesh": 4.4}, "η_in_HSE06": 0.17}, {"nucleus": "²⁷Al", "count": 2, "place_Å": "0.78 -2.33 3.78", "from_the_nearest_atom_with_the_most_spin_Å": 1.91, "neighbours": "4 N at 1.87 to 1.91 Å", "spin_on_each_atom": {"HSE06": -0.004, "DD-PBE0": -0.004, "r²SCAN": -0.004, "PBEsol": 0.0, "PBEsol on the mesh": -0.001}, "spin_in_its_sphere_in_HSE06": {"s": -0.003, "p": -0.005, "d": 0.004}, "isotropic_a_MHz": {"HSE06": -26.1, "DD-PBE0": -25.9, "r²SCAN": -22.2, "PBEsol": -15.3, "PBEsol on the mesh": -16.4}, "axial_b_MHz": {"HSE06": 1.01, "DD-PBE0": 1.01, "r²SCAN": 0.65, "PBEsol": 0.47, "PBEsol on the mesh": 0.53}, "principal_values_in_HSE06_MHz": [-27.6, -26.6, -24.1], "axis_of_b_in_HSE06": "-0.02 0.96 -0.28", "quadrupole_coupling_eQVzz/h_MHz": {"HSE06": 5.88, "DD-PBE0": 5.87, "r²SCAN": 5.13, "PBEsol": 4.65, "PBEsol on the mesh": 4.79}, "η_in_HSE06": 0.43}, {"nucleus": "²⁷Al", "count": 1, "place_Å": "0.78 -0.45 6.26", "from_the_nearest_atom_with_the_most_spin_Å": 2.86, "neighbours": "4 N at 1.89 Å", "spin_on_each_atom": {"HSE06": -0.005, "DD-PBE0": -0.005, "r²SCAN": -0.004, "PBEsol": -0.002, "PBEsol on the mesh": -0.002}, "spin_in_its_sphere_in_HSE06": {"s": 0.001, "p": -0.002, "d": -0.001}, "isotropic_a_MHz": {"HSE06": 9.19, "DD-PBE0": 9.27, "r²SCAN": 6.75, "PBEsol": 4.01, "PBEsol on the mesh": 5.92}, "axial_b_MHz": {"HSE06": 0.43, "DD-PBE0": 0.43, "r²SCAN": 0.38, "PBEsol": 0.31, "PBEsol on the mesh": 0.35}, "principal_values_in_HSE06_MHz": [10.0, 8.76, 8.76], "axis_of_b_in_HSE06": "0.01 0.00 1.00", "quadrupole_coupling_eQVzz/h_MHz": {"HSE06": 1.05, "DD-PBE0": 1.05, "r²SCAN": 1.24, "PBEsol": 1.4, "PBEsol on the mesh": 1.32}, "η_in_HSE06": 0.08}, {"nucleus": "¹⁴N", "count": 1, "place_Å": "-0.77 0.45 5.68", "from_the_nearest_atom_with_the_most_spin_Å": 2.9, "neighbours": "4 Al at 1.88 to 1.90 Å", "spin_on_each_atom": {"HSE06": 0.06, "DD-PBE0": 0.06, "r²SCAN": 0.064, "PBEsol": 0.059, "PBEsol on the mesh": 0.064}, "spin_in_its_sphere_in_HSE06": {"s": 0.002, "p": 0.044}, "isotropic_a_MHz": {"HSE06": 2.46, "DD-PBE0": 2.37, "r²SCAN": 3.64, "PBEsol": 1.38, "PBEsol on the mesh": 1.35}, "core's_part_of_a_in_HSE06_MHz": -3.27, "axial_b_MHz": {"HSE06": 3.38, "DD-PBE0": 3.39, "r²SCAN": 3.54, "PBEsol": 3.11, "PBEsol on the mesh": 3.33}, "principal_values_in_HSE06_MHz": [9.21, -0.94, -0.9], "axis_of_b_in_HSE06": "-0.45 0.26 0.85", "quadrupole_coupling_eQVzz/h_MHz": {"HSE06": 0.4, "DD-PBE0": 0.4, "r²SCAN": 0.4, "PBEsol": 0.35, "PBEsol on the mesh": 0.36}, "η_in_HSE06": 0.08}, {"nucleus": "¹⁴N", "count": 2, "place_Å": "2.34 0.45 5.67", "from_the_nearest_atom_with_the_most_spin_Å": 2.9, "neighbours": "4 Al at 1.89 to 1.90 Å", "spin_on_each_atom": {"HSE06": 0.059, "DD-PBE0": 0.059, "r²SCAN": 0.063, "PBEsol": 0.059, "PBEsol on the mesh": 0.063}, "spin_in_its_sphere_in_HSE06": {"s": 0.002, "p": 0.043}, "isotropic_a_MHz": {"HSE06": 2.46, "DD-PBE0": 2.38, "r²SCAN": 3.6, "PBEsol": 1.38, "PBEsol on the mesh": 1.39}, "core's_part_of_a_in_HSE06_MHz": -3.2, "axial_b_MHz": {"HSE06": 3.31, "DD-PBE0": 3.33, "r²SCAN": 3.47, "PBEsol": 3.06, "PBEsol on the mesh": 3.27}, "principal_values_in_HSE06_MHz": [9.09, -0.87, -0.84], "axis_of_b_in_HSE06": "0.45 0.26 0.85", "quadrupole_coupling_eQVzz/h_MHz": {"HSE06": 0.39, "DD-PBE0": 0.4, "r²SCAN": 0.39, "PBEsol": 0.36, "PBEsol on the mesh": 0.37}, "η_in_HSE06": 0.16}], "agreement_between_methods": {"about": "Each is against HSE06. The overlap is 1 − Σ|s − s′|/Σ(|s| + |s′|) over all atoms, and is 1 where their spins are the same. The counts and the mean are over the shells above that have a principal value of 5 MHz or more in HSE06, and the mean is of the changes' sizes, in the principal value whose axis lies nearest to that of HSE06's largest. DD-PBE0 has nearly HSE06's share of exact exchange in this host, so their agreement is little test.", "DD-PBE0": {"overlap_of_the_atoms'_spins": 1.0, "shells_with_the_same_sign_of_a": "7 of 7", "same_strongest_shell": true, "mean_change_in_the_largest_principal_value_percent": 1}, "r²SCAN": {"overlap_of_the_atoms'_spins": 0.87, "shells_with_the_same_sign_of_a": "7 of 7", "same_strongest_shell": true, "mean_change_in_the_largest_principal_value_percent": 16}, "PBEsol": {"overlap_of_the_atoms'_spins": 0.73, "shells_with_the_same_sign_of_a": "7 of 7", "same_strongest_shell": true, "mean_change_in_the_largest_principal_value_percent": 39}}, "host_crystal": {"space_group": "P6_3mc", "primitive_cell_Å": ["3.1071 0.0000 0.0000", "-1.5536 2.6908 0.0000", "0.0000 0.0000 4.9789"], "supercell_matrix": [[-4, 0, 0], [1, -2, 2], [2, 5, 0]], "nearest_image_Å": 12.4}, "run_times": ["a rough start in PBEsol or PBEsol+U, an HSE06 relaxation, and the couplings in HSE06 and then in the three other methods, and in PBEsol on a mesh, in VASP (160 atoms): 3,566 s on 16 vCPUs (Intel Xeon)."]}